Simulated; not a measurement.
{"formula": "Ca2P2S6", "space_group": "P2_1/c", "property": "large polarons", "method": {"name": "r²SCAN, by Fröhlich's model and Feynman's solution of it, from the band masses, the Born charges and the vibrations at Γ", "program": "dft", "known_error": "In our tests on six simple semiconductors and halides, the electrons' coupling lay within 20% of the value that follows from measurements in five (listed by Devreese, arXiv:cond-mat/0004497) and was half of it in CuCl (whose measured phonon we took from memory), and holes, edges of d or f bands and compounds of Pb, Bi or Po weren't tested."}, "notes": ["Masses are in electron masses, at the polar phonons' energy from each band edge, and α is the Fröhlich coupling. The model leaves out short-range forces, which can trap a carrier whatever its α.", "Here k is in the reciprocal vectors of the cell that is given.", "The remaining notes are on the crystal's structure and ground state.", "The gap in r²SCAN is typically 20 to 30% too narrow, by our tests."], "values": {"electron_frohlich_coupling": 2.93, "electron_polaron_binding_meV": 94, "electron_polaron_mass_m_e": 3.4, "hole_frohlich_coupling": null, "hole_polaron_binding_meV": null, "hole_polaron_mass_m_e": null, "mean_longitudinal_polar_phonon_meV": 31}, "structure": {"cell": {"a": 6.575, "b": 7.316, "c": 11.135, "beta": 124.07}, "sites": [["Ca", "4e", 0.2134, 0.1193, 0.2525], ["P", "4e", 0.1351, 0.6087, 0.0659], ["S", "4e", 0.0797, 0.1937, 0.9324], ["S", "4e", 0.2748, 0.6933, 0.9531], ["S", "4e", 0.3832, 0.0067, 0.7592]], "relaxed_in": "r²SCAN", "starting_structure": "a calculated one from the Materials Project"}, "ground_state": {"method": "r²SCAN", "program": "dft", "energy_above_hull_meV_per_atom": 0, "magnetic_order": "none"}, "notes_on_the_results": {"notes": ["ε∞ is 4.95 and ε₀ is 10.1, and 1/ε∞ − 1/ε₀, as a mean over directions, is 0.102. The longitudinal polar modes that screen most lie between 20 and 75 meV. One mean stands for them only roughly.", "Electrons, at the zone-boundary point k = (0.5, 0, 0): the conductivity mass is 1.5, and α uses ⟨√m⟩² = 1.8. Summed over the polar modes, α is 2.93, and with a mean phonon of 31 meV the length √(ħ/2mω) is 8.3 Å. The polaron is bound by 94.0 meV, and its mass is 3.4. With the band's anisotropy, the coupling is taken to add to the polaron's mass as α = 3.69 would in a round band. By direction and band, the masses run from about 0.71 to 4.7 or more, so one mass stands for them only roughly.", "Holes, at a point near k = (0.48, 0.29, −0.33): the conductivity mass is 1.5, and α uses ⟨√m⟩² = 1.7. Summed over the polar modes, α is 2.84, and with a mean phonon of 31 meV the length √(ħ/2mω) is 8.6 Å. The polaron is bound by 90.7 meV, and its mass is 3.0. With the band's anisotropy, the coupling is taken to add to the polaron's mass as α = 3.20 would in a round band. By direction and band, the masses run from about 1.0 to 4.6 or more, so one mass stands for them only roughly. None of these numbers for the holes counts as a value, since in r²SCAN another valley at the zone-boundary point k = (0.5, 0, 0), or a flat stretch of the band, lies within 0.05 eV of their edge, and the model leaves that out."]}, "run_times": {"this_property": ["r²SCAN DFPT Γ-point phonons, permittivity and Born charges with their ground state (20 atoms, 24 k-points, further k-points of its own for the field's response): 45 s on 16 vCPUs (AMD EPYC).", "r²SCAN single point with band energies, 3 runs (20 atoms, 24 k-points): from 10 s (bands at 20 k-points) to 28 s (bands at 393 k-points) on 16 vCPUs (AMD EPYC), summing to 57 s.", "r²SCAN single point with band energies, 3 runs (20 atoms, 24 k-points): from 11 s (bands at 1 k-point) to 13 s (bands at 14 k-points) on 4 vCPUs (AMD EPYC), summing to 35 s.", "Together these used 30 vCPU-minutes."]}}